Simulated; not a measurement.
{"what": "the Si 2p XPS line, atom by atom", "series": ["the Si 2p line in this stack, by the atom's bonds and depth, with typical atoms of the commonest and the most unlike bondings", "the core lines of Si₀.₇₅Ge₀.₂₅ on Si(001) and of stacks of the same bonding, by the lattice in the plane", "the Si 2p line of a film, from that of the Si₀.₇₅Ge₀.₂₅ beside it, by the film"], "stack": "Si on Si₀.₇₅Ge₀.₂₅(001)", "model": "The clean cell has 240 atoms and is 12.3 × 12.3 Å in the plane. It repeats 16 Å of Si₀.₇₅Ge₀.₂₅ and 16 Å of Si, with no vacuum. The cell is a coherent (001) superlattice of 16 Å of Si₀.₇₅Ge₀.₂₅ and 16 Å of Si, with Si₀.₇₅Ge₀.₂₅'s r²SCAN lattice constant in the plane (a = 5.495 Å). The Si is stretched by 0.9%. The alloy is quasi-random, with nearly its mean composition in each plane, and its band edges are those of a small cell that was chosen to match larger random ones'. It was built from the ideal lattices, and r²SCAN relaxed its atoms and, with the alloy ordered, its period.", "method": "XPS binding energies by ΔSCF in VASP 6.6.1, with plane waves to 420 eV and PAW potentials, in the screened hybrid HSE06, the meta-GGA r²SCAN and the GGA PBEsol, each self-consistent. A binding energy is the total energy with one core electron taken from one atom, less the ground state's, with the atoms held. The valence electrons relax about the hole. The hole is spherical and has no spin, and the other core electrons are frozen, so there are no multiplets, spin–orbit splittings, satellites or widths. The structures were relaxed beforehand in our DFT code's HSE06. The runs have the one k-point (¼, ¼, ¼). The electron leaves the cell, and the hole's periodic images are removed by this study's own solution of Komsa and Pasquarello's model, with the layers' calculated optical permittivities. That leaves a lone hole at its nearest interface, with the thick layer on each side going on for ever, and with any layer of under 8.5 Å between them as it is. No layer has free carriers. The PAW files are Ge_d_GW and Si_GW. VASP's warning from BRMIX comes once, as a charged cell's run starts from neutral atoms' densities, and is harmless there. Where mixing didn't settle, a run went on by direct minimisation, and any error from FEXCP is that first try's.", "known_errors": "Against measurements, this study's HSE06 values (r²SCAN's at metals) were off on average by 0.32 eV (28.4%) in 55 shifts of atoms at interfaces or defects (with the right sign in 50 of the 51 of 0.3 eV or more), 0.33 eV (12.1%) in 16 shifts between layers (with the right sign in 16 of the 16 of 0.3 eV or more) and 0.42 eV (42% of a typical shift of 1 eV) in 38 lines counted from another element's or from a metal's Fermi level. Our marks are 25% with nine right signs in ten for each of the first two groups, and 0.5 eV for the third. By those, the first misses. Without GeO₂'s values, whose miss led us to change Ge's PAW file, the first group was 0.29 eV (26.6%) off, and the first misses. 49 more measured values have no calculated one. A measured peak's assignment to a bonding is itself often inferred, and some were measured on another shell, as Ga's and Ge's 3d. Of the shifts in the first two groups, Si's 36 were 0.20 eV (10.8%) off. As a test of the frozen core, HSE06's shifts between gas molecules were set against all-electron ΔSCF in PySCF: Si 2p was, on average over 5 shifts, 0.26 eV (12%) too large. In r²SCAN, a cell of twice the area moved six shifts in three clean stacks by up to 0.04 eV (4% of a shift of 1 eV), and a 4 × 4 mesh of k-points by up to 0.01. A shift between two layers includes this model's interface dipole. Its error can only be judged from the band offsets, which have the functional's own error too.", "conventions": "A shift is positive where the binding energy is higher, and counts from a layer's mean line in the clean stack: Si 2p from that of the Si₀.₇₅Ge₀.₂₅. A mean line is that of the layer's regular inner atoms, with their mean initial state and the mean screening of up to three of them. A shift's initial-state part is that of the core's Kohn–Sham level in the ground state, and its final-state part is the rest, which comes from how the hole is screened. Each binding energy is calculated as a difference from the same line in a gas, and put on an absolute scale by the measured Si 2p at 107.3 eV in SiH₄ (as given in Ozaki, arXiv:1607.05544, 2016). A shift uses no measured value. The valence edge of Si₀.₇₅Ge₀.₂₅ is its bulk's, at the layer's middle in the clean stack, in each functional's own bands, and a crystal's includes spin–orbit coupling. Its distance from this cell's last filled level is our DFT code's, with r²SCAN's for PBEsol. A measurement from the Fermi level is higher by that level's height over the edge. An IAO charge is an atom's charge in our DFT code's intrinsic atomic orbitals, in HSE06, without the hole. Atoms keep their numbers in the clean stack. A depth counts from the plane that divides two layers, which an interface's own atoms can lie on either side of. Interface 1 is the (001) interface of Si₀.₇₅Ge₀.₂₅ under Si. Interface 2 is the (001) interface of Si under Si₀.₇₅Ge₀.₂₅.", "mean_lines": [{"line": "Si 2p", "layer": "Si₀.₇₅Ge₀.₂₅", "inner_atoms": 60, "of_which_a_hole_counts_in_the_mean": 1, "shift_eV": "the zero", "Si 2p binding energy from the valence edge of Si₀.₇₅Ge₀.₂₅, eV": {"HSE06": 99.35, "r²SCAN": 99.48, "PBEsol": 99.8}, "standard_deviation_of_their_initial_state_shifts_in_PBEsol_eV": 0.05, "slope_of_the_layer's_initial_state_shifts_along_z_in_PBEsol_eV_per_nm": 0.0, "part of the line that is screening by the other layers, in the continuum model, eV": 0.0}, {"line": "Si 2p", "layer": "Si", "inner_atoms": 80, "of_which_a_hole_counts_in_the_mean": 1, "shift_eV": {"HSE06": 0.0, "r²SCAN": 0.0, "PBEsol": 0.0}, "Si 2p binding energy from the valence edge of Si₀.₇₅Ge₀.₂₅, eV": {"HSE06": 99.36, "r²SCAN": 99.48, "PBEsol": 99.8}, "standard_deviation_of_their_initial_state_shifts_in_PBEsol_eV": 0.0, "slope_of_the_layer's_initial_state_shifts_along_z_in_PBEsol_eV_per_nm": 0.0, "part of the line that is screening by the other layers, in the continuum model, eV": 0.0}], "atoms_with_a_hole": [{"atom": "Si63", "place": "7.5 Å into the Si₀.₇₅Ge₀.₂₅ from interface 1", "bonds_angstrom": {"Ge53": 2.384, "Ge73": 2.388, "Ge58": 2.388, "Ge78": 2.396}, "iao_charge": 0.09, "Si 2p shift, eV": {"HSE06": 0.04, "r²SCAN": 0.06, "PBEsol": 0.06}, "parts_of_PBEsol's_shift_eV": {"initial_state": 0.13, "final_state": -0.07}}, {"atom": "Si68", "place": "7.5 Å into the Si₀.₇₅Ge₀.₂₅ from interface 1", "bonds_angstrom": {"Si79": 2.354, "Si51": 2.36, "Si75": 2.364, "Ge58": 2.402}, "iao_charge": 0.02, "Si 2p shift, eV": {"HSE06": 0.0, "r²SCAN": 0.0, "PBEsol": 0.0}, "parts_of_PBEsol's_shift_eV": {"initial_state": 0.0, "final_state": 0.0}}, {"atom": "Si77", "place": "6.2 Å into the Si₀.₇₅Ge₀.₂₅ from interface 1", "bonds_angstrom": {"Si66": 2.363, "Si62": 2.363, "Si81": 2.367, "Si87": 2.369}, "iao_charge": 0.0, "Si 2p shift, eV": {"HSE06": 0.0, "r²SCAN": -0.01, "PBEsol": -0.01}, "parts_of_PBEsol's_shift_eV": {"initial_state": -0.03, "final_state": 0.02}}, {"atom": "Si126", "place": "0.7 Å into the Si from interface 1", "bonds_angstrom": {"Si113": 2.361, "Si133": 2.366, "Si116": 2.368, "Si136": 2.372}, "iao_charge": 0.0, "Si 2p shift, eV": {"HSE06": 0.01, "r²SCAN": 0.0, "PBEsol": 0.0}, "parts_of_PBEsol's_shift_eV": {"initial_state": -0.02, "final_state": 0.02}}, {"atom": "Si129", "place": "0.7 Å into the Si from interface 1", "bonds_angstrom": {"Si139": 2.358, "Si131": 2.359, "Ge111": 2.399, "Ge119": 2.402}, "iao_charge": 0.05, "Si 2p shift, eV": {"HSE06": 0.03, "r²SCAN": 0.04, "PBEsol": 0.04}, "parts_of_PBEsol's_shift_eV": {"initial_state": 0.07, "final_state": -0.03}}, {"atom": "Si184", "place": "7.4 Å into the Si from interface 2", "bonds_angstrom": {"Si174": 2.365, "Si194": 2.366, "Si199": 2.366, "Si179": 2.367}, "iao_charge": 0.0, "Si 2p shift, eV": {"HSE06": 0.0, "r²SCAN": 0.0, "PBEsol": 0.0}, "parts_of_PBEsol's_shift_eV": {"initial_state": -0.03, "final_state": 0.03}}, {"atom": "Si234", "place": "0.7 Å into the Si from interface 2", "bonds_angstrom": {"Si7": 2.356, "Si227": 2.361, "Si224": 2.364, "Ge4": 2.406}, "iao_charge": 0.02, "Si 2p shift, eV": {"HSE06": 0.01, "r²SCAN": 0.01, "PBEsol": 0.01}, "parts_of_PBEsol's_shift_eV": {"initial_state": 0.01, "final_state": 0.0}}, {"atom": "Si9", "place": "0.7 Å into the Si₀.₇₅Ge₀.₂₅ from interface 2", "bonds_angstrom": {"Si19": 2.357, "Si231": 2.361, "Si239": 2.366, "Ge11": 2.393}, "iao_charge": 0.02, "Si 2p shift, eV": {"HSE06": 0.0, "r²SCAN": 0.0, "PBEsol": 0.0}, "parts_of_PBEsol's_shift_eV": {"initial_state": -0.01, "final_state": 0.01}}, {"atom": "Si2", "place": "0.7 Å into the Si₀.₇₅Ge₀.₂₅ from interface 2", "bonds_angstrom": {"Si238": 2.358, "Si17": 2.359, "Si232": 2.364, "Si13": 2.369}, "iao_charge": 0.0, "Si 2p shift, eV": {"HSE06": -0.02, "r²SCAN": -0.03, "PBEsol": -0.03}, "parts_of_PBEsol's_shift_eV": {"initial_state": -0.06, "final_state": 0.03}}, {"atom": "Si18", "place": "2.1 Å into the Si₀.₇₅Ge₀.₂₅ from interface 2", "bonds_angstrom": {"Si3": 2.352, "Si23": 2.359, "Ge28": 2.398, "Ge8": 2.4}, "iao_charge": 0.04, "Si 2p shift, eV": {"HSE06": 0.01, "r²SCAN": 0.02, "PBEsol": 0.02}, "parts_of_PBEsol's_shift_eV": {"initial_state": 0.05, "final_state": -0.03}}, {"atom": "Si41", "place": "6.2 Å into the Si₀.₇₅Ge₀.₂₅ from interface 2", "bonds_angstrom": {"Si52": 2.353, "Si56": 2.354, "Ge31": 2.397, "Ge37": 2.397}, "iao_charge": 0.04, "Si 2p shift, eV": {"HSE06": -0.01, "r²SCAN": -0.01, "PBEsol": 0.0}, "parts_of_PBEsol's_shift_eV": {"initial_state": 0.03, "final_state": -0.03}}, {"atom": "Si60", "place": "7.5 Å into the Si₀.₇₅Ge₀.₂₅ from interface 2", "bonds_angstrom": {"Si50": 2.358, "Ge70": 2.388, "Ge45": 2.396, "Ge65": 2.397}, "iao_charge": 0.07, "Si 2p shift, eV": {"HSE06": 0.03, "r²SCAN": 0.04, "PBEsol": 0.04}, "parts_of_PBEsol's_shift_eV": {"initial_state": 0.1, "final_state": -0.06}}], "agreement_of_the_functionals_on_those_shifts": {"margin": 0.1, "all methods": {"on_each_atom's_sign": {"agree": 0, "disagree": 0, "too_close_to_tell": 12}, "on_each_pair's_order": {"agree": 0, "disagree": 0, "too_close_to_tell": 66}}, "r²SCAN against HSE06": {"on_each_atom's_sign": {"agree": 0, "disagree": 0, "too_close_to_tell": 12}, "on_each_pair's_order": {"agree": 0, "disagree": 0, "too_close_to_tell": 66}, "mean_difference": 0.00167, "mean_absolute_difference_as_percent_of_the_mean_size": null, "mean_absolute_difference_in_changes_between_atoms_as_percent_of_their_mean_size": null}, "PBEsol against HSE06": {"on_each_atom's_sign": {"agree": 0, "disagree": 0, "too_close_to_tell": 12}, "on_each_pair's_order": {"agree": 0, "disagree": 0, "too_close_to_tell": 66}, "mean_difference": 0.0025, "mean_absolute_difference_as_percent_of_the_mean_size": null, "mean_absolute_difference_in_changes_between_atoms_as_percent_of_their_mean_size": null}}, "PBEsol's initial-state shifts of all the Si atoms, with no hole": [{"layer": "Si₀.₇₅Ge₀.₂₅", "bonded_to": "four Ge", "atoms": 1, "mean_eV": 0.13}, {"layer": "Si₀.₇₅Ge₀.₂₅", "bonded_to": "three Ge and one Si", "atoms": 4, "mean_eV": 0.09, "range_eV": [0.07, 0.11]}, {"layer": "Si₀.₇₅Ge₀.₂₅", "bonded_to": "two Ge and two Si", "atoms": 15, "mean_eV": 0.04, "range_eV": [0.02, 0.06]}, {"layer": "Si₀.₇₅Ge₀.₂₅", "bonded_to": "three Si and one Ge", "atoms": 38, "mean_eV": 0.0, "range_eV": [-0.03, 0.03]}, {"layer": "Si₀.₇₅Ge₀.₂₅", "bonded_to": "four Si", "atoms": 32, "mean_eV": -0.04, "range_eV": [-0.1, -0.01]}, {"layer": "Si", "bonded_to": "two Ge and two Si", "atoms": 2, "mean_eV": 0.06, "range_eV": [0.05, 0.07]}, {"layer": "Si", "bonded_to": "three Si and one Ge", "atoms": 8, "mean_eV": 0.01, "range_eV": [-0.01, 0.02]}, {"layer": "Si", "bonded_to": "four Si", "atoms": 110, "mean_eV": -0.03, "range_eV": [-0.06, -0.01]}], "median minutes for one hole on 32 CPUs, with each functional starting from the last one's orbitals": {"PBEsol": 4.2, "r²SCAN": 7.2, "HSE06": 24.8}, "run_times": ["single points of the ground state in VASP, in PBEsol, then r²SCAN, then HSE06 (240 atoms): 3,382 s on 32 vCPUs (AMD EPYC).", "single points with a core hole in VASP, in PBEsol, then r²SCAN, then HSE06, 12 runs (240 atoms): 1,506 to 2,873 s each on 32 vCPUs (AMD EPYC, Intel Xeon)."]}